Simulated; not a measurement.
{"formula": "ZnAl2S4", "space_group": "Fd-3m", "property": "vacancy", "of": {"defect": "S vacancy", "charge": 0}, "method": {"name": "r²SCAN supercell, relaxed in a fixed cell", "program": "dft", "known_error": "In 25 pure metals the vacancy's energy was 0.3 eV from the measured one on average and up to 1.1 eV off, and five vacancies other than O's in compounds with a gap were 0.2 to 1.1 eV too low; no alloy or metallic compound was checked, and of magnetic compounds only two oxides, whose O vacancies were 0.3 and 0.9 eV too high."}, "notes": ["It is in a supercell of 70 atoms that repeats every 10.0 Å.", "In the compound the chemical potential of S is at most its element's, and wherever it is lower, the vacancy costs less by as much.", "Only the neutral defect was calculated, though in a crystal with a gap a charged one may cost less.", "The remaining notes are on the crystal's structure and ground state.", "The gap in r²SCAN is typically 20 to 30% too narrow, by our tests."], "structure": {"origin_choice": 2, "cell": {"a": 10.017}, "sites": [["Zn", "8a", 0.125, 0.125, 0.125], ["Al", "16d", 0.5, 0.5, 0.5], ["S", "32e", 0.2593, 0.2593, 0.2593]], "relaxed_in": "r²SCAN", "starting_structure": "a measured one from the Crystallography Open Database"}, "values": {"formation_energy_with_its_atom_put_in_its_element_eV": 4.02, "the_same_with_no_atom_moved_eV": 4.65, "element_as": "orthorhombic S₈ (space group Fddd)", "change_of_net_moment_muB": 0.0}, "ground_state": {"method": "r²SCAN", "program": "dft", "energy_above_hull_meV_per_atom": 0, "magnetic_order": "none"}, "notes_on_the_results": {"notes": ["Relaxing moves the nearest atoms: 1 Zn by 1.11 Å inwards; 3 Al by 0.10 Å outwards on average. The distances that shorten by 0.4 Å or more, to under 3.6 Å, are 3 Al–Zn from 4.15 to 3.32 Å.", "The crystal's gap in r²SCAN is 2.92 eV, and the vacancy leaves 2.0 electrons in it, about 0.7 eV above the valence band.", "A learned potential (PET-OMat) gave DFT its first guess. It also pushed the atoms around this vacancy to look for other minima, and the lowest that it reached in that way led DFT to the same energy as another starting structure. From the undistorted crystal, DFT reached the same energy."]}, "run_times": {"this_property": ["The learned potential PET-OMat, relaxations of a supercell with a vacancy (69 atoms, 1 defect position): 37 s on 16 vCPUs (Intel Xeon).", "r²SCAN relaxation in a fixed cell, 4 runs (4 k-points): from 19 s (70 atoms, 4 steps) to 39 s (69 atoms, 13 steps) on 16 vCPUs (AMD EPYC), summing to 1.9 min.", "r²SCAN single point, 8 runs (69 atoms): from 14 s (4 k-points) to 44 s (3×3×3 k-mesh) on 16 vCPUs, summing to 3.3 min.", "r²SCAN single point, 2 runs (14 atoms): 6 s (20 k-points) and 11 s (135 k-points) on 4 vCPUs (AMD EPYC).", "Together these used 95 vCPU-minutes.", "Its runs, timed or not, include those on the perfect crystal, but not any shared ones behind its element's energy."]}}